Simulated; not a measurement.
{"formula": "CaSn2S5", "space_group": "Pmmn", "property": "band gap under pressure", "method": {"name": "r²SCAN+rVV10, from cells of slightly less and more volume with the shape and atoms relaxed, at 0 K", "program": "dft", "known_error": "In our tests of r²SCAN on nine mostly stiff crystals without moments, the gap's dE/d ln V was on average 1.0 eV from the measured one and its dE/dP 7 meV per GPa, though a soft crystal's error per GPa can be many times that."}, "notes": ["Its molecules, chains or layers are only weakly bound to one another, so the modulus, and any slope per GPa, is rough.", "The slopes leave out spin–orbit coupling, which can change them.", "The remaining notes are on the crystal's structure and ground state.", "The gap in r²SCAN+rVV10 is typically 20 to 30% too narrow, by our tests."], "caution": "Some of these results are doubtful; see the notes after them.", "structure": {"origin_choice": 2, "cell": {"a": 3.815, "b": 17.381, "c": 6.462}, "sites": [["Ca", "2a", 0.25, 0.25, 0.0327], ["Sn", "4e", 0.25, 0.6245, 0.4892], ["S", "2b", 0.25, 0.75, 0.303], ["S", "4e", 0.25, 0.066, 0.6835], ["S", "4e", 0.25, 0.6396, 0.8456]], "relaxed_in": "r²SCAN+rVV10", "starting_structure": "a calculated one from the Alexandria database"}, "values": {"gap_slope_with_pressure_meV_per_GPa": null, "gap_slope_with_log_volume_eV": null, "least_direct_gap_slope_with_log_volume_eV": null, "hydrostatic_bulk_modulus_GPa": 18.3}, "ground_state": {"method": "r²SCAN+rVV10", "program": "dft", "energy_above_hull_meV_per_atom": 125, "band_gap_eV": 1.58, "band_gap_with_spin_orbit_eV": 1.57, "magnetic_order": "none"}, "notes_on_the_results": {"notes": ["With 2% less and more volume (steps of 0.02 in ln V), and the shape and atoms relaxed, the pressure changes by +0.38 and −0.35 GPa, which is a bulk modulus of 18.3 GPa. Each 1% of volume changes a by 0.06%, b by 0.63% and c by 0.31%.", "The r²SCAN+rVV10 gap changes by −38 meV when squeezed and by +2 meV when stretched. Those make no single slope. The squeezed side alone gives a dE/d ln V of 1.89 eV and the stretched side 0.10, and neither counts as a result.", "The least direct gap changes by −38 meV when squeezed and by +2 meV when stretched. Those make no single slope. The squeezed side alone gives a dE/d ln V of 1.89 eV and the stretched side 0.10, and neither counts as a result.", "In this method a strain lowers the structure's energy, so it is mechanically unstable, and these results are for it with its symmetry kept.", "The remaining notes are on the crystal's structure and ground state.", "Another structure of this formula, one from the Materials Project in space group Pbam, lies 48 meV per atom below the crystal."]}, "run_times": {"this_property": ["r²SCAN+rVV10 relaxation in a fixed cell, 8 runs (16 atoms, 100 k-points): from 10 s (1 step) to 31 s (6 steps) on 16 vCPUs, summing to 2.8 min.", "r²SCAN+rVV10 single point with band energies, 3 runs (16 atoms, 24 k-points, bands at 32 k-points): 8 to 12 s each on 16 vCPUs (AMD EPYC), summing to 29 s.", "Together these used 53 vCPU-minutes."]}}